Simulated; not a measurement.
{"formula": "Ce2Ni12P7", "space_group": "P-6", "property": "a calculation that gave no result", "of": {"calculation": "small strains"}, "method": {"name": "small strains, for the crystal as relaxed in r²SCAN", "program": "The DFT code for the ground state"}, "notes": ["The remaining notes are on the crystal's structure and ground state.", "r²SCAN leaves the 4f electron of trivalent Ce at the Fermi level, which can make an insulator a metal. A partly filled 4f shell has several states in r²SCAN, and a calculation can end in one that is up to 0.1 eV per atom above the lowest.", "r²SCAN can give a metal moments that are too large, or that the real one lacks, and can choose the wrong order."], "caution": "The crystal's structure or ground state is in some doubt; see the notes after the results.", "structure": {"cell": {"a": 9.022, "c": 3.721}, "sites": [["Ce", "1a", 0, 0, 0], ["Ce", "1d", "1/3", "2/3", 0.5], ["Ni", "3j", 0.0995, 0.3929, 0], ["Ni", "3j", 0.3941, 0.2091, 0], ["Ni", "3k", 0.0466, 0.763, 0.5], ["Ni", "3k", 0.5499, 0.1222, 0.5], ["P", "1e", "2/3", "1/3", 0], ["P", "3j", 0.069, 0.6293, 0], ["P", "3k", 0.2681, 0.038, 0.5]], "relaxed_in": "r²SCAN", "starting_structure": "a calculated one from the Materials Project"}, "ground_state": {"method": "r²SCAN", "program": "dft", "energy_above_hull_meV_per_atom": 24, "magnetic_order": "ferromagnetic", "kind_of_order_is_decided_in_this_method": false}, "notes_on_the_results": {"notes": ["A strained cell's calculation didn't finish.", "The remaining notes are on the crystal's structure and ground state.", "The magnetic order is undecided, since the lowest states are too close to rank with confidence.", "A distortion to a lower symmetry shifts atoms by up to 0.01 Å, which is averaged out in the structure that is given."]}, "run_times": {"this_calculation": ["r²SCAN relaxation in a fixed cell for the elastic constants, 2 runs (42 atoms, 180 k-points, spin-polarised): 3.6 h (7 steps) and 3.9 h (6 steps) on 16 vCPUs (Intel Xeon).", "r²SCAN relaxation in a fixed cell for the elastic constants, unfinished (42 atoms, 180 k-points, spin-polarised): 5.0 h on 16 vCPUs (Intel Xeon).", "Together these used 200 vCPU-hours."]}}